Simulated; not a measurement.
{"reaction": "[VCl4]2 → 2 VCl4", "what": "Splitting the dimer of vanadium tetrachloride, in the gas", "about": "Each species is calculated as one uncharged molecule in vacuum, in its lowest form found, whatever its form in a real solid, liquid or vapour. Molecules are chosen to fill series, and some have never been made.", "series": ["Splitting the dimer of MCl4, in the gas", "Splitting the dimer of VZ4, in the gas"], "method": {"program": "The DFT code, in Gaussian basis sets, with all electrons and scalar relativity (X2C).", "structures": "Shapes, conformers and spins were searched with the learned potential OrbMol-v2. The lowest few of each spin were then relaxed in PBE0-D3(BJ), which also gave the harmonic vibrations. That used x2c-TZVPPall on C and H, and the energies' basis on other atoms.", "energies": "Single points on those structures, each with a search for lower electronic states, in x2c-TZVPPall (quadruple zeta from K on) with added diffuse functions, and with no counterpoise correction. Open shells are unrestricted, and so is a singlet where that lowers it. Each species has the spin that is lowest in ωB97M-V, which is the main method. ωB97M(2) is a double hybrid. Its second-order term can fail badly for a partly filled d shell, above all in the first row.", "thermal_terms": "An ideal gas at 1 bar, of rigid rotors with PBE0-D3(BJ)'s unscaled harmonic vibrations. The entropy of modes under about 100 cm⁻¹ is damped by Grimme's formula. Only one conformer counts, so entropies and free energies of floppy molecules are rough. All the methods share these terms, and the spin–orbit shift.", "charges_and_bond_orders": "Intrinsic charges and spin populations come from the DFT code's own form of intrinsic atomic orbitals, and bond orders are Wiberg–Mayer indices in similar orbitals.", "spin_orbit_coupling": "Only degenerate radicals' first-order lowering is counted, from their PBE0 orbitals, or for a free atom from the DFT code's built-in PBE atom."}, "check_against_measurements": "This reaction counts as unchecked, as the check had too few cases like it. On 20 measured enthalpies of splitting dimers (halides of Li, Na, K, Al, Ga, In, Sn and Fe, and Al2Me6), ωB97M-V is off by a mean of 5 kJ/mol (3.1%), and passes the marks that were set beforehand.", "check_of_the_search": "Of 139 random reactions that were searched again, with 2.5 times the effort and other random starts, 0 of 263 species and 2 of 32 saddles came out over 4 kJ/mol lower. The largest fall in a barrier was 41 kJ/mol (13%). The reaction enthalpies moved by a mean of 0.1 kJ/mol (0.04%). That leaves out 1 whose repeat hadn't ended.", "doubts": ["Some of these results are doubtful; see the notes after them."], "products_less_reactants": {"enthalpy_at_298_K_kJ_per_mol": {"ωB97M-V": 11.4, "PBE0-D3(BJ)": 12.7, "r²SCAN-D4": 8.4, "ωB97M(2)": 11.5}, "agreement": "The 4 values agree on its sign. They span 4 kJ/mol, or 37% of ωB97M-V's.", "no_value": {"CCSD(T)": "A species has opposed spins, which this run wasn't set up to hold."}, "its_parts_kJ_per_mol": {"ωB97M-V electronic energy": 16.4, "spin–orbit shift": 0.0, "PBE0-D3(BJ) zero-point energy": -1.1, "heating to 298 K": -3.9}, "PBE0-D3(BJ)_entropy_at_298_K_J_per_mol_K": 149, "ωB97M-V_Gibbs_energy_at_1_bar_kJ_per_mol": {"298 K": -33, "500 K": -68, "700 K": -104}, "D3(BJ)_dispersion's_part_of_PBE0's_value_kJ_per_mol": 17.6}, "ceilings_on_the_rate": {"method": "A rough ceiling, as no path was searched: the equilibrium constant, times the rate at which the two products would rejoin if every collision of hard spheres 5 Å across did so, and at most kT/h. A barrier to rejoining, a change of spin or the need to line up makes the real rate lower, perhaps by powers of ten. It's the forward rate alone, in the high-pressure limit, so a small molecule at a reactor's pressure can be far slower, and a surface far faster. The rates aren't checked against measurements, and an error of 10 kJ/mol changes one 8-fold at 300 °C. The methods share their entropies, whose error can be tenfold too, and isn't in the spread.", "200 °C": "In every method it's at the cap that kT/h sets, 10^13.0 per s, so the energies don't limit it.", "300 °C": "In every method it's at the cap that kT/h sets, 10^13.1 per s, so the energies don't limit it.", "400 °C": "In every method it's at the cap that kT/h sets, 10^13.1 per s, so the energies don't limit it."}, "species": [{"species": "[VCl4]2", "name": "vanadium tetrachloride dimer", "formula": "Cl8V2", "spin": "singlet", "⟨S²⟩_in_ωB97M-V": 1.021, "spins_tried": ["singlet", "triplet"], "electronic_energies_of_other_low_spins_over_this_one_kJ_per_mol": {"triplet": {"ωB97M-V": 0.0, "PBE0-D3(BJ)": 0.0, "r²SCAN-D4": -0.1, "ωB97M(2)": 0.0}}, "starts_relaxed": {"by the learned potential": 54, "by DFT, until clearly higher": 7}, "in_PBE0-D3(BJ)": {"bonds_to_the_centre": [{"ligand": "Cl", "count": 8, "distances_Å": {"V–Cl": 2.123}, "bond_order": 1.05, "relaxed_force_constant_N_per_m": 277, "ligand's_intrinsic_charge_e": -0.29}], "angles_degrees": {"Cl–V–Cl": [106, 107, 110, 111, 112]}, "distance_between_the_centres_Å": 4.923, "bond_order_between_the_centres": 0.0, "centre's_charge_e": {"intrinsic": 1.16, "Bader": 1.88}, "centre's_intrinsic_spin_population": 1.02, "dipole_moment_D": 0.03, "highest_filled_level_eV": -8.09, "orbital_gap_eV": 3.27, "zero_point_energy_kJ_per_mol": 30.8, "entropy_at_298_K_J_per_mol_K": 579, "strongest_harmonic_infrared_bands_[cm⁻¹,km/mol]": [[120, 13], [486, 64], [491, 477], [524, 217]], "atoms_Å": "V 0.000 0.000 0.000; Cl 2.114 0.186 -0.051; Cl -0.605 -1.820 0.912; Cl -0.853 1.566 1.155; Cl -0.676 0.110 -2.013; V 1.905 -2.300 -3.914; Cl 0.047 -2.282 -4.943; Cl 2.728 -0.350 -3.748; Cl 3.327 -3.465 -4.979; Cl 1.540 -3.141 -1.995"}}, {"species": "VCl4", "name": "vanadium tetrachloride", "formula": "Cl4V", "spin": "doublet", "⟨S²⟩_in_ωB97M-V": 0.76, "starts_relaxed": {"by the learned potential": 16, "by DFT, until clearly higher": 5}, "in_PBE0-D3(BJ)": {"bonds_to_the_centre": [{"ligand": "Cl", "count": 4, "distances_Å": {"V–Cl": 2.124}, "bond_order": 1.05, "relaxed_force_constant_N_per_m": 277, "ligand's_intrinsic_charge_e": -0.29}], "angles_degrees": {"Cl–V–Cl": [107, 111]}, "centre's_charge_e": {"intrinsic": 1.17, "Bader": 1.88}, "centre's_intrinsic_spin_population": 1.02, "dipole_moment_D": 0.0, "highest_filled_level_eV": -8.09, "orbital_gap_eV": 3.28, "zero_point_energy_kJ_per_mol": 14.8, "entropy_at_298_K_J_per_mol_K": 364, "strongest_harmonic_infrared_bands_[cm⁻¹,km/mol]": [[122, 6], [490, 292], [524, 110]], "atoms_Å": "V 0.000 0.000 0.000; Cl -0.163 1.701 -1.262; Cl -1.080 0.291 1.806; Cl 2.024 -0.345 0.547; Cl -0.780 -1.647 -1.091"}}], "notes_on_the_results": {"doubts": ["In ωB97M-V, [VCl4]2 is a mixture of spins (⟨S²⟩ is 1.02, against 0.00 for a pure singlet), and its energy isn't corrected for that.", "In ωB97M-V the triplet of [VCl4]2 is only 0 kJ/mol higher, which is too little to be sure of its spin."], "remarks": ["The lowest dimer found is a loose pair, with no bonded bridge."]}, "run_times": ["search over shapes, conformers and spins, with the learned potential OrbMol-v2, 2 runs (5 to 10 atoms): 16 to 97 s each on 4 vCPUs (AMD EPYC).", "PBE0-D3(BJ) relaxations and vibrations, in the DFT code (10 atoms): 5,348 s on 16 vCPUs (AMD EPYC).", "single points in four functionals, with PBE0's charges and bond orders, in the DFT code, 2 runs (10 atoms): 634 to 746 s each on 8 vCPUs (AMD EPYC).", "PBE0-D3(BJ) relaxations and vibrations, in the DFT code (5 atoms): 712 s on 4 vCPUs (AMD EPYC).", "single points in four functionals, with PBE0's charges and bond orders, in the DFT code (5 atoms): 108 s on 4 vCPUs (AMD EPYC).", "CCSD(T) in a triple-zeta basis, and MP2 in a quadruple-zeta one, in the DFT code (5 atoms): 692 s on 8 vCPUs (AMD EPYC)."]}